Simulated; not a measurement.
{"formula": "MnRh", "space_group": "Pm-3m", "property": "magnetic ground state among collinear orders", "method": {"name": "r²SCAN", "program": "dft", "known_error": "On metals of V to Ni other than oxides and halides in our tests, it told rightly whether a magnet has a net moment or is an antiferromagnet in 82 of 96, made strong magnets' net moments 14% too large on average, and gave moments to 13 of 22 that have no magnetic order. Its competing phases and elements may have used one too. Put on one zero, their energies agreed within 0.13 meV per atom in nine of ten, but about one magnetic run in fifty ended in another state."}, "notes": ["The moments are spins alone, and a site's is that within a sphere whose radius is about 0.4 of its atom's shortest bond.", "r²SCAN can give a metal moments that are too large, or that the real one lacks, and can choose the wrong order.", "r²SCAN's large moments on Mn made several metals' volumes over 5% too large in our tests."], "caution": "Some of these results are doubtful; see the notes after them.", "structure": {"cell": {"a": 3.034}, "sites": [["Mn", "1a", 0, 0, 0], ["Rh", "1b", 0.5, 0.5, 0.5]], "relaxed_in": "r²SCAN", "starting_structure": "a measured one from the Crystallography Open Database"}, "values": {"magnetic_order": "antiferromagnetic", "kind_of_order_is_decided_in_this_method": false, "net_moment_μB_per_formula_unit": 0.0, "site_moments_μB": {"Mn": [3.9, -3.9], "Rh": [0.3, -0.3, 0.0]}, "list_of_orders": [{"order": "parallel spins", "energy_meV_per_magnetic_atom": 0}, {"order": "the ground state's order (spins opposed in half of the Mn–Mn pairs at 3.02 Å)", "energy_meV_per_magnetic_atom": 0.8}, {"order": "spins opposed in 2/3 of the Mn–Mn pairs at 3.02 Å", "energy_meV_per_magnetic_atom": 49}, {"order": "spins opposed in 1/3 of the Mn–Mn pairs at 3.02 Å", "energy_meV_per_magnetic_atom": 126}, {"order": "spins opposed in all of the Mn–Mn pairs at 3.02 Å", "energy_meV_per_magnetic_atom": 126}]}, "ground_state": {"method": "r²SCAN", "program": "dft", "energy_above_hull_meV_per_atom": 0}, "notes_on_the_results": {"notes": ["By their coarse meshes of k-points, the list's energies can be several meV off.", "The crystal's relaxation began in space group P4/mmm with 2 atoms in the primitive cell, and ended within 0.03 Å of the higher symmetry of space group Pm-3m.", "The magnetic order is undecided, since the lowest states are too close to rank with confidence. One of them has a net moment of 4.2 μB per formula unit, and the values are for another. Spins are opposed in half of the Mn–Mn pairs at 3.03 Å and in half at 4.29 Å. The spins form (111) layers 1.8 Å apart, two up and two down.", "This is the lowest state found from ten collinear starts. The list's distances and energies, per Mn, are from rougher runs with fewer k-points, on the structure relaxed from parallel spins. With the two compared states relaxed and with the full k-points, this state lies 0.6 meV per Mn below parallel spins."]}}